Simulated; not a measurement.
{"formula": "Ti6In2P", "space_group": "P-62m", "property": "relaxed structure and formation energy", "method": {"name": "r²SCAN", "program": "dft", "known_error": "On alloys and other crystals with few anions or none in our tests, it missed measured formation enthalpies by 0.05 eV per atom and volumes by 1.5% on average. Its competing phases and elements may have used any of our builds. Put on one zero, their energies agreed within 0.13 meV per atom in nine of ten, but about one magnetic run in fifty ended in another state."}, "notes": ["A learned potential took the relaxation's first steps, and DFT finished it. No distortion of lower symmetry was looked for, except any that an order of spins or orbitals brings, so the crystal may be unstable against one.", "The hull is built from a list of measured and predicted phases of these elements, in the same method. Most of those were relaxed by a learned potential and then loosely by DFT, which in a few left the potential's cell as it was.", "In our tests the cohesive energies of 22 transition metals missed by 0.4 eV per atom on average, and a compound carries its elements' errors in proportion.", "The states at the Fermi level are averaged over about 0.1 eV.", "A label such as Ti1 counts that element's sites, in the structure's order.", "Our list of phases has no other structure of this formula, so none was compared."], "caution": "Some of these results are doubtful; see the notes after them.", "values": {"formation_energy_eV_per_atom": -0.525, "energy_above_hull_meV_per_atom": 21, "cohesive_energy_eV_per_atom": 4.56, "band_gap_eV": 0.0, "states_at_fermi_level_per_eV_per_atom": 0.6, "unenhanced_sommerfeld_coefficient_mJ_per_K2_per_mol_of_atoms": 1.42, "density_g_per_cm3": 5.73, "volume_Å3_per_atom": 17.64, "magnetic_order": "antiferromagnetic", "kind_of_order_is_decided_in_this_method": true, "net_moment_μB_per_formula_unit": 0.0, "dimensions_of_bonding": 3, "is_polar": false, "nearest_neighbours_Å": {"Ti–P": 2.46, "Ti–In": 2.85}, "neighbours": {"Ti1": "2 P at 2.46 Å (85° apart), 2 In at 2.85 Å and 10 Ti at 2.90 to 3.36 Å", "Ti2": "1 P at 2.68 Å, 8 Ti (4 at 2.90, 2 at 3.34 and 2 at 3.36 Å) and 4 In at 2.90 Å", "In": "9 Ti (3 at 2.85 and 6 at 2.90 Å) and 2 In at 3.34 Å", "P": "9 Ti (6 at 2.46 and 3 at 2.68 Å) [PTi₉ tricapped trigonal prism]"}, "lowest_mixture_of_other_formulas": [{"formula": "Ti3P", "space_group": "P4_2/n", "share_of_atoms": 0.444, "formation_energy_eV_per_atom": -0.927, "structure_is_from": "the Materials Project"}, {"formula": "Ti2In", "space_group": "I4/mmm", "share_of_atoms": 0.333, "formation_energy_eV_per_atom": -0.227, "structure_is_from": "OQMD"}, {"formula": "TiIn", "space_group": "P4/mmm", "share_of_atoms": 0.222, "formation_energy_eV_per_atom": -0.263, "structure_is_from": "the Materials Project"}], "energy_above_that_mixture_meV_per_atom": 21}, "structure": {"cell": {"a": 7.406, "c": 3.342}, "sites": [["Ti", "3f", 0.2445, 0, 0], ["Ti", "3g", 0.6384, 0, 0.5], ["In", "2c", "1/3", "2/3", 0], ["P", "1b", 0, 0, 0.5]], "relaxed_in": "r²SCAN", "before_relaxation": {"source": "a calculated one from the Alexandria database", "space_group": "P-62m", "cell": {"a": 7.303, "c": 3.463}, "sites": [["Ti", "3f", 0.2381, 0, 0], ["Ti", "3g", 0.6359, 0, 0.5], ["In", "2c", "1/3", "2/3", 0], ["P", "1b", 0, 0, 0.5]]}}, "notes_on_the_results": {"notes": ["The formation energy is relative to ω-Ti (lower in r²SCAN than its usual form), tetragonal In and black P (measured enthalpies usually start from red P or else from white P, which lies higher).", "Only some starts reach its moments, and DFT often gives such a metal moments that the real one lacks, so this one's may not be real."]}, "run_times": {"relaxation_and_ground_state": ["The learned potential PET-MAD, first guess at the structure, which DFT may not use (9 atoms): 13 s on 4 vCPUs (AMD EPYC).", "r²SCAN single point, 20 runs: from 12 s (9 atoms, 250 k-points, light settings) to 81 s (18 atoms, 150 k-points, spin-polarised, light settings) on 4 vCPUs (AMD EPYC), summing to 8.8 min.", "r²SCAN single point, 9 runs (spin-polarised): from 10 s (18 atoms, 5×5×5 k-mesh, light settings) to 79 s (18 atoms, 180 k-points, light settings) on 16 vCPUs, summing to 4.6 min.", "r²SCAN relaxation, 3 runs (9 atoms): from 19 s (275 k-points, 3 steps) to 44 s (300 k-points, 9 steps) on 4 vCPUs (AMD EPYC), summing to 95 s.", "r²SCAN relaxation, 2 runs (spin-polarised, 6 steps): 28 s (9 atoms, 275 k-points) and 35 s (18 atoms, 150 k-points) on 16 vCPUs (AMD EPYC).", "r²SCAN single point with band energies (18 atoms, 7×7×7 k-mesh, bands at 84 k-points, spin-polarised): 55 s on 16 vCPUs (AMD EPYC).", "Together these used 2.5 vCPU-hours."]}}